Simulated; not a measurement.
{"property": "formation energy and charge levels of a defect in a 2D semiconductor or insulator", "host": "monolayer h-BN (honeycomb)", "formula": "BN", "defect": "Sn on a site of B beside an adatom of H", "symbol": "Sn_B–H_ad", "series": ["Atoms on a site of B, beside an adatom of H, in monolayer h-BN, with what is put in changing", "Monolayers with Sn on the site of a cation beside H as an adatom, with the host changing"], "method": "Plane-wave PAW DFT in our DFT code, on a free-standing monolayer that repeats only in its plane, with no symmetry and no vibrations. r²SCAN+rVV10 made 96 rough relaxations in a cell of 50 sites at one k-point, from different sites, remade bonds, random moves and net spins, and from the lowest neutral shapes among 120 relaxations in the learned potential PET-MAD and in another. r²SCAN+rVV10 relaxed the lowest few at each charge in the main cell of 162 sites at Γ, and HSE06, which has no dispersion here, relaxed the lowest few of those, and each charge's shape at the next. r²SCAN+rVV10 also tried HSE06's lowest. rev-vdW-DF2 relaxed only r²SCAN+rVV10's lowest, or failing that HSE06's. Each of these three functionals has its own lattice, which is held. Forces were brought under 0.025 eV/Å. The charges from −2 to +2 were tried. The screened hybrid is a single point on HSE06's structure. It is r²SCAN with a share of exact exchange that follows the sheet's calculated screening, from 18% at short range to 100% at long range. Spin–orbit coupling is only in the values that name it, which are single points with any moment along the normal. Each listed charge's lowest state in the main cell was tested by our DFT code's search for lower electronic states. A charged cell is corrected to a lone defect by our own form of the dielectric-slab correction (after Komsa and others, Phys. Rev. X 4, 031044), with r²SCAN+rVV10's static polarisabilities and the far atoms' potentials.", "lab_check_and_known_error": "This kind missed its lab check for levels, sites and ionisation energies, and passed it for the type of doping. The levels were measured by tunnelling in Mo and W dichalcogenides on substrates, while these sheets are free, and are themselves uncertain by 0.1 to 0.35 eV. With spin–orbit shifts added, HSE06's one-electron levels missed 21 measured depths by 0.30 eV on average (14% of the gap, against a mark of 10%), mostly by being shallower, and ordered 87% of clearly different pairs rightly. Its charge transition levels missed 12 by 0.29 eV (15%), the screened hybrid's by 0.27 (14%), and both ordered only 55% rightly. HSE06 had the measured type of doping in 24 of 26 cases, and the site, shape or spin in 10 of 14, some of them measured on thicker crystals, and two hosts' ionisation energies missed by 3% on average. Before doubtful measurements were set aside those were 25 of 29, 10 of 15 and, for three hosts, 6%. No formation energy was checked against a measurement. In r²SCAN+rVV10, and mostly in Mo and W dichalcogenides, a cell about twice as large moved formation energies and levels by 0.02 eV on average (under 1% of the mean energy or gap), though a shallow carrier's can move by 0.2. In that functional VASP repeated 49 formation energies to 0.02 eV on average (0.7% of their mean size), and 99 levels to under 0.01 eV (0.3% of the gap). In 59 cases from across this kind, a search with three times the starts found an HSE06 state that was over 0.1 eV lower (4% of a typical gap) at 10 of 195 charges, by up to 0.85 eV, though at none in a Mo or W dichalcogenide.", "definitions": "A defect counts as named while its guests stay near their sites and no other atom leaves its own by most of a bond. Other defects of the same atoms, such as swaps, weren't searched in full. Charge transition levels are thermodynamic, between the lowest shapes and spins found at each charge, and include the weakly screened energy of charging a sheet in vacuum. Of the band gaps, only the screened hybrid's and G₀W₀'s have that energy too, so a level just beyond another method's edge (a negative depth) can be inside a free sheet's gap. The screened hybrid's depths can be a few tenths of an eV too large, as its gap is mostly wider than G₀W₀'s and lacks spin–orbit coupling. A substrate or a dielectric would narrow the gap, and make donors and acceptors shallower. A carrier spreads over the cell if its mean weight on the outer half of the atoms is over 60% of that on all. A charge that is only such a carrier isn't counted, and a method that doesn't hold a charge has no value for its levels. A defect that is positive at mid-gap acts as a donor, and one that is negative as an acceptor, while a neutral one may still be a deep trap. There two charges are given where a level lies within 0.1 eV, and a neutral defect's spread carrier counts as given up. The screening length is 2π times the in-plane polarisability. One-electron levels are Kohn–Sham eigenvalues above that method's valence band, aligned by the far atoms with no charge correction. They're among the ten bands on either side of the last filled one, less those that spread over the cell. Without spin or spin–orbit coupling each holds two electrons. HSE06's solid reservoirs have r²SCAN+rVV10's cells, which are scaled to its own minimum unless they hold layers, chains or molecules. In a limit that is rich in one of the host's elements, the monolayer sets the other's, and no further compound is considered. A method in which the monolayer is unstable against its elements has no such limits. Heights count from the bent sheet, and nearest atoms are in Å from the defect's middle, with z along the normal. Moments are Hirshfeld's. A small v is a vacancy.", "notes": ["The bottom of this sheet's conduction band is a weakly bound state near the vacuum level, so depths from it are less sure.", "Sn_B–H_ad(+1) bends or strains the whole cell, so its energy depends on the cell's size.", "Sn_B–H_ad(-1) bends or strains the whole cell, so its energy depends on the cell's size.", "At the charge +2, HSE06 didn't hold a further hole at the defect.", "At the charge -2, HSE06 didn't hold a further electron at the defect."], "host_values": {"lattice_constants_Å": {"HSE06": [2.495], "r²SCAN+rVV10": [2.499], "rev-vdW-DF2": [2.509]}, "bonds_in_HSE06_Å": {"B–N": [1.44]}, "band_gap_eV": {"HSE06": 5.67, "screened hybrid": 7.72, "r²SCAN+rVV10": 5.21, "rev-vdW-DF2": 4.36, "r²SCAN+rVV10 with spin–orbit coupling": 5.21, "G₀W₀ from r²SCAN, on HSE06's structure": 7.34}, "valence_band_from_the_vacuum_eV": {"HSE06": -6.57, "screened hybrid": -7.85, "r²SCAN+rVV10": -6.04, "rev-vdW-DF2": -5.97, "r²SCAN+rVV10 with spin–orbit coupling": -6.04}, "static_screening_length_in_r²SCAN+rVV10_Å": 8.6, "formation_energy_eV_per_formula_unit": {"HSE06": -2.67, "r²SCAN+rVV10": -2.69, "rev-vdW-DF2": -2.55}}, "formation_energy_when_neutral_eV": {"caution": "Some of these results are doubtful; see the notes after them.", "from α-Sn, H₂ gas and α-B": {"HSE06": 4.36, "r²SCAN+rVV10": 4.19, "rev-vdW-DF2": 4.02}, "on the two limits": "They are lower bounds, since a guest's own compounds with the host's elements may form first, which can raise them by several eV.", "B-rich, with Sn from α-Sn and H from H₂ gas": {"HSE06": 4.36, "r²SCAN+rVV10": 4.19, "rev-vdW-DF2": 4.02}, "N-rich, with Sn from α-Sn and H from H₂ gas": {"HSE06": 1.69, "r²SCAN+rVV10": 1.5, "rev-vdW-DF2": 1.47}, "notes_on_the_results": {"caution": ["The defect bends or strains the whole cell, so its energies depend on the cell's size, and a substrate would change them."]}}, "energy_to_part_it_into_its_two_neutral_defects_eV": {"HSE06": 4.04, "r²SCAN+rVV10": 3.99, "rev-vdW-DF2": 4.11}, "charge_with_the_Fermi_level_at_mid_gap": {"HSE06": "0", "screened hybrid": "0", "r²SCAN+rVV10": "0", "rev-vdW-DF2": "0"}, "charges_stable_within_the_gap": {"HSE06": [0, -1], "screened hybrid": [1, 0, -1]}, "charge_transition_levels": [{"transition": "(+1/0)", "from_the_vacuum_eV": {"HSE06": -7.09, "screened hybrid": -7.23}, "above_the_valence_band_eV": {"HSE06": -0.53, "screened hybrid": 0.62}, "below_the_conduction_band_eV": {"HSE06": 6.19, "screened hybrid": 7.1}}, {"transition": "(0/-1)", "from_the_vacuum_eV": {"HSE06": -1.67, "screened hybrid": -1.74, "r²SCAN+rVV10": -1.73, "rev-vdW-DF2": -1.93, "r²SCAN+rVV10 with spin–orbit coupling": -1.74}, "above_the_valence_band_eV": {"HSE06": 4.9, "screened hybrid": 6.1, "r²SCAN+rVV10": 4.31, "rev-vdW-DF2": 4.04, "r²SCAN+rVV10 with spin–orbit coupling": 4.3}, "below_the_conduction_band_eV": {"HSE06": 0.77, "screened hybrid": 1.62, "r²SCAN+rVV10": 0.89, "rev-vdW-DF2": 0.32, "r²SCAN+rVV10 with spin–orbit coupling": 0.9}}], "agreement_of_the_methods": "HSE06, r²SCAN+rVV10 and rev-vdW-DF2 agree on the sign of the formation energy from the elements, and span 0.34 eV, or 8% of the largest. HSE06, screened hybrid, r²SCAN+rVV10 and rev-vdW-DF2 agree on its charge at mid-gap. From the vacuum, the 2 functionals' (+1/0) levels span 0.14 eV, or 2% of HSE06's gap. From the vacuum, the 4 functionals' (0/-1) levels span 0.26 eV, or 5% of HSE06's gap.", "states": [{"charge": 1, "method": "HSE06", "net_spin_μB": 1, "structure": "One Sn lies 1.71 Å along the normal and 0.20 Å sideways from a site of B, with 3 N at 2.09, 2.18 and 2.36 Å. One H lies 0.67 Å along the normal and 0.62 Å sideways from a site of B, with 1 N at 1.01 Å. The sheet bends by 0.6 Å across the cell. The Sn and the H are 2.48 Å apart.", "largest_moments_μB": ["N 0.52", "N 0.07", "N 0.05"], "Bader_charges_e": ["Sn +1.28", "H +0.43"], "one_electron_levels_in_the_gap_eV": {"HSE06": ["3.97: up, empty, 61% on Sn, 22% on N, 17% on B", "4.51: up, empty, 51% on Sn, 25% on N, 24% on B", "5.49: up, empty, 65% on B, 26% on N", "5.60: up, empty, 56% on B, 33% on N, 8% on H", "0.32: down, empty, 82% on N, 14% on B", "3.98: down, empty, 60% on Sn, 22% on N, 17% on B", "4.55: down, empty, 50% on Sn, 26% on N, 23% on B", "5.51: down, empty, 68% on B, 26% on N", "5.60: down, empty, 53% on B, 36% on N, 9% on H"]}, "charge_correction_eV": 0.91, "nearest_atoms": ["Sn -0.06 0.06 2.14", "H 0.31 -0.16 -0.30", "N 1.06 -0.65 0.18", "N -0.23 1.68 0.83", "N -1.61 -0.71 0.81", "B 2.30 0.13 0.21", "B 1.02 -2.10 0.14", "B -1.52 -2.10 0.36", "B 1.00 2.31 0.45", "B -1.49 2.31 0.58", "B -2.80 0.11 0.56", "N 2.25 1.55 0.32", "N -0.26 -2.77 0.18", "N -2.75 1.55 0.57"]}, {"charge": 0, "method": "HSE06", "net_spin_μB": 0, "structure": "One Sn lies 1.66 Å along the normal and 0.19 Å sideways from a site of B, with 3 N at 2.09 (×2) and 2.41 Å. One H lies 0.64 Å along the normal and 0.56 Å sideways from a site of B, with 1 N at 1.01 Å. The sheet bends by 0.6 Å across the cell. The Sn and the H are 2.40 Å apart.", "Bader_charges_e": ["Sn +1.23", "H +0.45"], "one_electron_levels_in_the_gap_eV": {"HSE06": ["0.10: filled, 87% on N, 12% on B", "0.20: filled, 64% on N, 25% on Sn, 10% on B", "4.77: empty, 59% on Sn, 22% on N, 18% on B", "5.52: empty, 39% on Sn, 32% on B, 28% on N"], "r²SCAN+rVV10 with spin–orbit coupling": ["0.14 (×4): filled", "4.05 (×2): empty", "4.83 (×2): empty"]}, "nearest_atoms": ["Sn -0.06 0.03 2.12", "H 0.27 -0.16 -0.25", "N 1.09 -0.63 0.11", "N -1.58 -0.71 0.89", "N -0.17 1.72 0.90", "B 1.03 -2.08 0.16", "B 2.32 0.15 0.16", "B -1.51 -2.06 0.46", "B 1.03 2.34 0.46", "B -1.44 2.32 0.65", "B -2.73 0.09 0.64", "N 2.28 1.58 0.29", "N -0.23 -2.76 0.28", "N -2.70 1.56 0.67"]}, {"charge": -1, "method": "HSE06", "net_spin_μB": 1, "structure": "One Sn lies 2.01 Å along the normal and 0.11 Å sideways from a site of B, with 2 N at 2.18 Å. From it, that site's other neighbours are 1 N at 3.10 Å. One H lies 0.46 Å along the normal and 0.50 Å sideways from a site of B, with 1 N at 1.01 Å. The sheet bends by 0.6 Å across the cell. The Sn and the H are 2.67 Å apart.", "largest_moments_μB": ["Sn 0.76"], "Bader_charges_e": ["Sn +0.57", "H +0.45"], "one_electron_levels_in_the_gap_eV": {"HSE06": ["0.13: up, filled, 87% on N, 12% on B", "0.23: up, filled, 83% on N, 12% on B", "0.47: up, filled, 60% on N, 28% on Sn, 10% on B", "0.96: up, filled, 62% on N, 25% on Sn, 11% on B", "1.07: up, filled, 80% on N, 16% on B", "4.08: up, filled, 72% on Sn, 15% on N, 11% on B", "0.13: down, filled, 87% on N, 13% on B", "0.26: down, filled, 85% on N, 12% on B", "0.62: down, filled, 71% on N, 16% on Sn, 10% on B", "1.08: down, filled, 80% on N, 16% on B", "1.19: down, filled, 46% on Sn, 43% on N, 9% on B"], "r²SCAN+rVV10 with spin–orbit coupling": ["0.14 (×2): filled", "0.24 (×2): filled", "0.47: filled", "0.63: filled", "0.89: filled", "1.03: filled", "1.15 (×2): filled", "3.73: filled", "5.19: empty"]}, "charge_correction_eV": 0.96, "nearest_atoms": ["Sn -0.21 0.12 2.44", "H 0.32 -0.18 -0.16", "N 1.20 -0.69 -0.20", "N -0.07 1.64 0.89", "N -1.46 -0.76 0.89", "B 2.38 0.07 0.01", "B 1.13 -2.09 0.02", "B 1.12 2.25 0.45", "B -1.39 -2.10 0.45", "B -1.32 2.25 0.63", "B -2.61 0.02 0.62", "N 2.37 1.51 0.20", "N -0.12 -2.80 0.21", "N -2.60 1.50 0.61"]}], "lowest_neutral_shapes_of_the_search": [{"method": "r²SCAN+rVV10, roughly, in the small cell", "above_the_lowest_eV": 0.0, "net_spin_μB": 0, "structure": "One Sn lies 1.65 Å along the normal and 0.23 Å sideways from a site of B, with 3 N at 2.09 (×2) and 2.40 Å. One H lies 0.69 Å along the normal and 0.56 Å sideways from a site of B, with 1 N at 1.01 Å. The sheet bends by 0.4 Å across the cell. The Sn and the H are 2.42 Å apart."}, {"method": "r²SCAN+rVV10, roughly, in the small cell", "above_the_lowest_eV": 0.96, "net_spin_μB": 0, "structure": "One Sn lies 1.63 Å along the normal and 0.23 Å sideways from a site of B, with 3 N at 2.09 (×2) and 2.23 Å. One H lies 1.53 Å from the sheet's middle plane, leaning from its nearest atom, with 1 N at 1.03 Å. The sheet bends by 0.6 Å across the cell. The Sn and the H are 2.61 Å apart."}, {"method": "r²SCAN+rVV10, roughly, in the small cell", "above_the_lowest_eV": 1.02, "net_spin_μB": 0, "structure": "One Sn lies 1.30 Å along the normal from a site of B, with 1 H at 1.70 Å and 3 N at 1.98 Å. One H lies 3.00 Å from the sheet's middle plane, in line with a site of B along the normal, with 1 Sn at 1.70 Å. The sheet bends by 0.7 Å across the cell. The Sn and the H are 1.70 Å apart."}], "run_times": ["r²SCAN+rVV10 single point in our DFT code (50 atoms): 9 s on 4 vCPUs (AMD EPYC).", "r²SCAN+rVV10 rough relaxations of the search, up to eight in turn, in our DFT code, 17 runs (51 atoms): 128 to 2,652 s each on 4 vCPUs (AMD EPYC, Intel Xeon).", "relaxations with a learned potential, and not DFT (51 atoms): 11 s on one shared H100.", "relaxations with the learned potential PET-MAD, and not DFT (51 atoms): 93 s on 16 vCPUs (Intel Xeon).", "r²SCAN+rVV10 single point in our DFT code, 4 runs (162 to 163 atoms): 28 to 110 s each on 16 vCPUs (AMD EPYC, Intel Xeon).", "r²SCAN+rVV10 relaxation in our DFT code, 6 runs (163 atoms): 268 to 838 s each on 16 vCPUs (Intel Xeon, Intel Xeon 6975P-C, Intel Xeon Platinum 8488C).", "HSE06 single point in our DFT code (162 atoms): 16 s on one H200.", "HSE06 relaxation in our DFT code, 4 runs (163 atoms): 408 to 2,558 s each on 16 vCPUs (AMD EPYC, AMD EPYC 9755, Intel Xeon).", "HSE06 relaxation in our DFT code, 3 runs (163 atoms): 16 to 40 s each on one H100.", "HSE06 search for a lower electronic state in our DFT code, 3 runs (163 atoms): 30 to 33 s each on one H100.", "screened hybrid single point in our DFT code (162 atoms): 33 s on one H200.", "screened hybrid single point with a search for a lower electronic state in our DFT code, 3 runs (163 atoms): 39 to 83 s each on one H100.", "rev-vdW-DF2 single point in our DFT code (162 atoms): 27 s on 16 vCPUs (AMD EPYC).", "rev-vdW-DF2 relaxation with a search for a lower electronic state in our DFT code, 3 runs (163 atoms): 192 to 198 s each on 16 vCPUs (AMD EPYC 9R45, Intel Xeon).", "r²SCAN+rVV10 search for a lower electronic state in our DFT code, 2 runs (163 atoms): 157 to 302 s each on 16 vCPUs (Intel Xeon).", "r²SCAN+rVV10 spin–orbit single point in our DFT code (162 atoms): 14 s on one H200.", "r²SCAN+rVV10 spin–orbit single point with a search for a lower electronic state in our DFT code, 2 runs (163 atoms): 11 to 25 s each on one H100."]}